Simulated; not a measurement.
{"series": "Wet etching by water, with 3 further water molecules: [M(OH)₃–NH₂]⁻", "what_changes": "the element M", "about": "These values are gathered from the members' own records, and the series may have further members that aren't given here. A pair of members is compared in the methods that have both. The methods disagree on it if two put it in opposite orders, each by more than any stated margin, and it's otherwise too close to tell if one is within that margin. Signs are counted likewise. A percentage is null where the mean size is within the margin. Agreement between methods doesn't show that they're right.", "quantities": [{"quantity": "the free-energy barrier at 25 °C, in kJ/mol, as the largest rise from the separate reactants, their complex or an intermediate", "methods_and_checks": ["Each cluster is a free molecule, whose name gives the bond that breaks after a dash, or as atoms 1 and 2 of its SMILES, and one step's rate isn't a film's etch rate. The functionals' values are def2-TZVPD single points by PySCF 2.15.1, in SMD water unless another continuum is named, on B3LYP-D4's structures, which a learned potential proposed, and with B3LYP-D4's vibrations. Any CCSD(T) is Psi4 1.11's DLPNO, with MP2's correction to the basis limit and ωB97M-V's solvation. The separate reactants are the cluster alone, and the etchant with its waters, each at 1 mol/L but for water, which is pure. Every method's barrier is along the path whose top is the lowest found by ωB97M-V, though it may start from a minimum beside that path, and every method's highest free energy is on that same path, which needn't be the lowest by the other methods. These calculations missed their check against measurements. ωB97M-V's barriers are 13 kJ/mol (17%) off on average for molecules in water, and order 49 of 53 clearly different pairs rightly, but its differences are about as far off as the measured ones are large. Against films' etch rates it's 27 kJ/mol (30%) off for Si, Ge and their compounds, and 44 (54%) too low for metals' oxides. It orders only 24 of 35 clear pairs of films rightly, and wrongly makes nitride faster than silica in dilute HF, and Ge slower than Si in H₂O₂.", "A metal starts with at most four neighbours here, fewer than it has in many solids, and so may react far more easily than its film. Its levels include its uptake of water, which is taken to be fast, so they aren't like for like with a nonmetal's. It can take up only the case's own few waters, which it shares with any second metal, so it may still have too few."], "members": [{"member": "[Al(OH)₃–NH₂]⁻", "note": "Hydrolysis.", "ωB97M-V": 5.9, "PBE0-D3(BJ)": 5.4, "r²SCAN-D4": 9.4, "LC-ωPBE-D3(BJ)": 8.0, "CCSD(T)": 3.5, "ωB97M-V in C-PCM": 0.0}, {"member": "[Ga(OH)₃–NH₂]⁻", "note": "Hydrolysis.", "ωB97M-V": 5.0, "PBE0-D3(BJ)": 4.1, "r²SCAN-D4": 9.5, "LC-ωPBE-D3(BJ)": 4.5, "ωB97M-V in C-PCM": 0.0}, {"member": "[In(OH)₃–NH₂]⁻", "note": "Hydrolysis.", "ωB97M-V": 28.7, "PBE0-D3(BJ)": 25.7, "r²SCAN-D4": 31.9, "LC-ωPBE-D3(BJ)": 28.7, "ωB97M-V in C-PCM": 24.8}], "agreement": {"margin": 4.0, "all methods": {"on_each_member's_sign": {"agree": 1, "disagree": 0, "too_close_to_tell": 2}, "on_each_pair's_order": {"agree": 2, "disagree": 0, "too_close_to_tell": 1}}, "PBE0-D3(BJ) against ωB97M-V": {"on_each_member's_sign": {"agree": 3, "disagree": 0}, "on_each_pair's_order": {"agree": 2, "disagree": 0, "too_close_to_tell": 1}, "mean_difference": -1.47, "mean_absolute_difference_as_percent_of_the_mean_size": 11.1, "mean_absolute_difference_in_changes_between_members_as_percent_of_their_mean_size": 10.5}, "r²SCAN-D4 against ωB97M-V": {"on_each_member's_sign": {"agree": 3, "disagree": 0}, "on_each_pair's_order": {"agree": 2, "disagree": 0, "too_close_to_tell": 1}, "mean_difference": 3.73, "mean_absolute_difference_as_percent_of_the_mean_size": 28.3, "mean_absolute_difference_in_changes_between_members_as_percent_of_their_mean_size": 5.5}, "LC-ωPBE-D3(BJ) against ωB97M-V": {"on_each_member's_sign": {"agree": 3, "disagree": 0}, "on_each_pair's_order": {"agree": 2, "disagree": 0, "too_close_to_tell": 1}, "mean_difference": 0.533, "mean_absolute_difference_as_percent_of_the_mean_size": 6.6, "mean_absolute_difference_in_changes_between_members_as_percent_of_their_mean_size": 11.0}, "ωB97M-V in C-PCM against ωB97M-V": {"on_each_member's_sign": {"agree": 1, "disagree": 0, "too_close_to_tell": 2}, "on_each_pair's_order": {"agree": 2, "disagree": 0, "too_close_to_tell": 1}, "mean_difference": -4.93, "mean_absolute_difference_as_percent_of_the_mean_size": 37.4, "mean_absolute_difference_in_changes_between_members_as_percent_of_their_mean_size": 8.4}}}, {"quantity": "the path's highest free energy above the separate reactants at 25 °C, in kJ/mol", "methods_and_checks": ["Each cluster is a free molecule, whose name gives the bond that breaks after a dash, or as atoms 1 and 2 of its SMILES, and one step's rate isn't a film's etch rate. The functionals' values are def2-TZVPD single points by PySCF 2.15.1, in SMD water unless another continuum is named, on B3LYP-D4's structures, which a learned potential proposed, and with B3LYP-D4's vibrations. Any CCSD(T) is Psi4 1.11's DLPNO, with MP2's correction to the basis limit and ωB97M-V's solvation. The separate reactants are the cluster alone, and the etchant with its waters, each at 1 mol/L but for water, which is pure. Every method's barrier is along the path whose top is the lowest found by ωB97M-V, though it may start from a minimum beside that path, and every method's highest free energy is on that same path, which needn't be the lowest by the other methods. These calculations missed their check against measurements. ωB97M-V's barriers are 13 kJ/mol (17%) off on average for molecules in water, and order 49 of 53 clearly different pairs rightly, but its differences are about as far off as the measured ones are large. Against films' etch rates it's 27 kJ/mol (30%) off for Si, Ge and their compounds, and 44 (54%) too low for metals' oxides. It orders only 24 of 35 clear pairs of films rightly, and wrongly makes nitride faster than silica in dilute HF, and Ge slower than Si in H₂O₂.", "A metal starts with at most four neighbours here, fewer than it has in many solids, and so may react far more easily than its film. Its levels include its uptake of water, which is taken to be fast, so they aren't like for like with a nonmetal's. It can take up only the case's own few waters, which it shares with any second metal, so it may still have too few."], "members": [{"member": "[Al(OH)₃–NH₂]⁻", "ωB97M-V": -45.1, "PBE0-D3(BJ)": -44.9, "r²SCAN-D4": -52.9, "LC-ωPBE-D3(BJ)": -43.4, "CCSD(T)": -42.2, "ωB97M-V in C-PCM": -48.2}, {"member": "[Ga(OH)₃–NH₂]⁻", "ωB97M-V": -28.1, "PBE0-D3(BJ)": -27.4, "r²SCAN-D4": -36.4, "LC-ωPBE-D3(BJ)": -25.3, "ωB97M-V in C-PCM": -31.3}, {"member": "[In(OH)₃–NH₂]⁻", "ωB97M-V": -29.6, "PBE0-D3(BJ)": -31.7, "r²SCAN-D4": -39.9, "LC-ωPBE-D3(BJ)": -30.4, "ωB97M-V in C-PCM": -33.7}], "agreement": {"margin": 4.0, "all methods": {"on_each_member's_sign": {"agree": 3, "disagree": 0}, "on_each_pair's_order": {"agree": 2, "disagree": 0, "too_close_to_tell": 1}}, "PBE0-D3(BJ) against ωB97M-V": {"on_each_member's_sign": {"agree": 3, "disagree": 0}, "on_each_pair's_order": {"agree": 2, "disagree": 0, "too_close_to_tell": 1}, "mean_difference": -0.4, "mean_absolute_difference_as_percent_of_the_mean_size": 2.9, "mean_absolute_difference_in_changes_between_members_as_percent_of_their_mean_size": 16.5}, "r²SCAN-D4 against ωB97M-V": {"on_each_member's_sign": {"agree": 3, "disagree": 0}, "on_each_pair's_order": {"agree": 2, "disagree": 0, "too_close_to_tell": 1}, "mean_difference": -8.8, "mean_absolute_difference_as_percent_of_the_mean_size": 25.7, "mean_absolute_difference_in_changes_between_members_as_percent_of_their_mean_size": 14.7}, "LC-ωPBE-D3(BJ) against ωB97M-V": {"on_each_member's_sign": {"agree": 3, "disagree": 0}, "on_each_pair's_order": {"agree": 2, "disagree": 0, "too_close_to_tell": 1}, "mean_difference": 1.23, "mean_absolute_difference_as_percent_of_the_mean_size": 5.2, "mean_absolute_difference_in_changes_between_members_as_percent_of_their_mean_size": 21.2}, "ωB97M-V in C-PCM against ωB97M-V": {"on_each_member's_sign": {"agree": 3, "disagree": 0}, "on_each_pair's_order": {"agree": 2, "disagree": 0, "too_close_to_tell": 1}, "mean_difference": -3.47, "mean_absolute_difference_as_percent_of_the_mean_size": 10.1, "mean_absolute_difference_in_changes_between_members_as_percent_of_their_mean_size": 5.9}}}, {"quantity": "the free energy of the whole reaction with the neutral reagent, between separate molecules with no explicit water at 25 °C, in kJ/mol", "methods_and_checks": ["Each cluster is a free molecule, whose name gives the bond that breaks after a dash, or as atoms 1 and 2 of its SMILES, and one step's rate isn't a film's etch rate. The functionals' values are def2-TZVPD single points by PySCF 2.15.1, in SMD water unless another continuum is named, on B3LYP-D4's structures, which a learned potential proposed, and with B3LYP-D4's vibrations. Any CCSD(T) is Psi4 1.11's DLPNO, with MP2's correction to the basis limit and ωB97M-V's solvation. The separate reactants are the cluster alone, and the etchant with its waters, each at 1 mol/L but for water, which is pure.", "Against eight measured equilibria, ωB97M-V's net reactions are 28 kJ/mol (109%) too favourable for the four in which HF replaces a borate's OH, and 6 (47%) off on average for the rest."], "members": [{"member": "[Al(OH)₃–NH₂]⁻", "ωB97M-V": -74.6, "PBE0-D3(BJ)": -73.1, "r²SCAN-D4": -76.9, "LC-ωPBE-D3(BJ)": -74.1, "CCSD(T)": -74.1, "ωB97M-V in C-PCM": -75.5}, {"member": "[Ga(OH)₃–NH₂]⁻", "ωB97M-V": -49.8, "PBE0-D3(BJ)": -48.8, "r²SCAN-D4": -52.5, "LC-ωPBE-D3(BJ)": -49.7, "CCSD(T)": -48.1, "ωB97M-V in C-PCM": -51.3}, {"member": "[In(OH)₃–NH₂]⁻", "ωB97M-V": -46.3, "PBE0-D3(BJ)": -44.9, "r²SCAN-D4": -48.8, "LC-ωPBE-D3(BJ)": -47.7, "CCSD(T)": -46.1, "ωB97M-V in C-PCM": -45.8}], "agreement": {"margin": 4.0, "all methods": {"on_each_member's_sign": {"agree": 3, "disagree": 0}, "on_each_pair's_order": {"agree": 2, "disagree": 0, "too_close_to_tell": 1}}, "PBE0-D3(BJ) against ωB97M-V": {"on_each_member's_sign": {"agree": 3, "disagree": 0}, "on_each_pair's_order": {"agree": 2, "disagree": 0, "too_close_to_tell": 1}, "mean_difference": 1.3, "mean_absolute_difference_as_percent_of_the_mean_size": 2.3, "mean_absolute_difference_in_changes_between_members_as_percent_of_their_mean_size": 1.8}, "r²SCAN-D4 against ωB97M-V": {"on_each_member's_sign": {"agree": 3, "disagree": 0}, "on_each_pair's_order": {"agree": 2, "disagree": 0, "too_close_to_tell": 1}, "mean_difference": -2.5, "mean_absolute_difference_as_percent_of_the_mean_size": 4.4, "mean_absolute_difference_in_changes_between_members_as_percent_of_their_mean_size": 1.4}, "LC-ωPBE-D3(BJ) against ωB97M-V": {"on_each_member's_sign": {"agree": 3, "disagree": 0}, "on_each_pair's_order": {"agree": 2, "disagree": 0, "too_close_to_tell": 1}, "mean_difference": -0.267, "mean_absolute_difference_as_percent_of_the_mean_size": 1.2, "mean_absolute_difference_in_changes_between_members_as_percent_of_their_mean_size": 6.7}, "CCSD(T) against ωB97M-V": {"on_each_member's_sign": {"agree": 3, "disagree": 0}, "on_each_pair's_order": {"agree": 2, "disagree": 0, "too_close_to_tell": 1}, "mean_difference": 0.8, "mean_absolute_difference_as_percent_of_the_mean_size": 1.4, "mean_absolute_difference_in_changes_between_members_as_percent_of_their_mean_size": 5.3}, "ωB97M-V in C-PCM against ωB97M-V": {"on_each_member's_sign": {"agree": 3, "disagree": 0}, "on_each_pair's_order": {"agree": 2, "disagree": 0, "too_close_to_tell": 1}, "mean_difference": -0.633, "mean_absolute_difference_as_percent_of_the_mean_size": 1.7, "mean_absolute_difference_in_changes_between_members_as_percent_of_their_mean_size": 7.1}}}]}